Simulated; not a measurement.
{"formula": "Cs3K2AuSb2", "space_group": "R-3m", "property": "Mössbauer parameters", "of": {"nucleus": "121Sb"}, "method": {"name": "r²SCAN+rVV10", "program": "dft", "known_error": "In our tests its isomer shifts missed 16 measured ones by 0.5 mm/s on average, and its quadrupole couplings missed 83 measured ones of various elements, three of them Sb's, by 10% in the median."}, "notes": ["The parameters are for atoms at rest. Velocities are for the γ ray of 37.13 keV. The coupling is eQVzz, for the ground level's tabulated quadrupole moment Q of −543 mb (Stone, IAEA, INDC(NDS)-0833, 2021).", "The isomer shift is against InSb, from the density at the nucleus by a straight line that is fitted to the measured shifts of 16 sites. In our tests that line put InSb itself at +0.47 mm/s, and not at zero. How well it ranks similar crystals hasn't been tested.", "Spin–orbit coupling is left out, which can move the gradients at and beside Au and Sb. In our tests it moved some heavy elements' by next to nothing, and Bi's in Bi₂Se₃ by over half.", "The remaining notes are on the crystal's structure and ground state.", "The gap in r²SCAN+rVV10 is typically 20 to 30% too narrow, by our tests.", "With spin–orbit coupling a gap in r²SCAN+rVV10 is usually too narrow, so it needn't be nearer the real one than the gap without."], "structure": {"cell": {"a": 6.179, "c": 29.05}, "sites": [["Cs", "3a", 0, 0, 0], ["Cs", "6c", 0, 0, 0.1386], ["K", "6c", 0, 0, 0.2852], ["Au", "3b", 0, 0, 0.5], ["Sb", "6c", 0, 0, 0.4083]], "relaxed_in": "r²SCAN+rVV10", "starting_structure": "a calculated one from the Open Quantum Materials Database"}, "values": {"sites": {"Sb": {"isomer_shift_mm_per_s": 1.07, "quadrupole_coupling_mm_per_s": -5.94, "Vzz_1e21_V_per_m2": 13.6, "asymmetry": 0, "Vzz_axis": "along c (towards a neighbouring Au)"}}}, "ground_state": {"method": "r²SCAN+rVV10", "program": "dft", "energy_above_hull_meV_per_atom": 0, "magnetic_order": "none"}, "notes_on_the_results": {"notes": ["By Löwdin's projections, Sb's valence shell holds 1.66 s and 4.19 p electrons, of which the p orbital along the axis of Vzz holds 1.27 electrons, and the two across it 1.46 each on average. These counts move charge from anions to cations, so they compare only between sites with like neighbours, and to about 0.03 electron. In our tests an imbalance of under 0.2 electron followed the gradient poorly. In a few test crystals an s electron was worth about −19 mm/s of shift, and a p electron +1."]}, "run_times": {"this_property": ["r²SCAN+rVV10 single point with electric field gradients (8 atoms, 108 k-points): 28 s on 4 vCPUs (Intel Xeon).", "r²SCAN+rVV10 single point (8 atoms, 108 k-points): 31 s on 4 vCPUs (Intel Xeon).", "Together these used 3.9 vCPU-minutes."]}}